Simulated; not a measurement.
{"formula": "Al2TiO5", "space_group": "Cmc2_1", "property": "electronic permittivity and Born charges", "method": {"name": "HSE06 perturbation theory, with the ions held, on the structure from r²SCAN", "program": "dft", "known_error": "In our tests of HSE06 on 19 crystals without moments, the electronic permittivity was typically 2% from the measured one, and at worst 35% too low."}, "notes": ["The indices and the reflectance, at normal incidence, hold well below the gap and above the vibrations, and the polarisability is by Clausius and Mossotti's relation. A single permittivity is a mean over directions, and the single index and the reflectance follow from the mean electronic permittivity. The principal indices are listed lowest first, and the birefringence is their spread.", "Tensors have x along a and y in the plane of a and b, and a Born tensor is that of the atom at its site's listed position, with a row for each direction of the field. An element's sites are numbered in the structure's order.", "The structure's stability wasn't tested in HSE06.", "The remaining notes are on the crystal's structure and ground state.", "In a wide-gap oxide of Ti, V, Nb, Ta, Mo or W, the gap in r²SCAN is typically 0 to 15% below the measured edge of absorption, by our tests."], "values": {"electronic_permittivity": 3.61, "refractive_index": 1.9, "principal_refractive_indices": [1.864, 1.912, 1.925], "birefringence": 0.061, "reflectance_below_the_gap": 0.096, "electronic_polarisability_Å3_per_formula_unit": 9.06, "electronic_permittivity_tensor": [[3.66, 0, 0], [0, 3.71, 0], [0, 0, 3.48]], "born_charges_e": [{"site": "Al1", "mean": 2.96, "tensor": [[2.85, 0, 0], [0, 3.33, -0.28], [0, -0.51, 2.71]]}, {"site": "Al2", "mean": 3.17, "tensor": [[2.82, 0, 0], [0, 2.99, 0.21], [0, -0.27, 3.68]]}, {"site": "Ti", "mean": 4.91, "tensor": [[5.64, 0, 0], [0, 4.95, 0.17], [0, -0.04, 4.14]]}, {"site": "O1", "mean": -2.0, "tensor": [[-1.11, 0, 0], [0, -2.26, -0.37], [0, -0.16, -2.62]]}, {"site": "O2", "mean": -2.16, "tensor": [[-1.07, 0, 0], [0, -3.54, -0.43], [0, -0.7, -1.87]]}, {"site": "O3", "mean": -2.19, "tensor": [[-2.28, 0, 0], [0, -1.65, -0.32], [0, -0.21, -2.65]]}, {"site": "O4", "mean": -2.09, "tensor": [[-2.3, 0, 0], [0, -2.13, 0.32], [0, 0.09, -1.85]]}, {"site": "O5", "mean": -2.6, "tensor": [[-4.56, 0, 0], [0, -1.71, 0.1], [0, 0.04, -1.53]]}]}, "measured": ["Measured on Al2TiO5 (orthorhombic, Cmcm): refractive index 1.98 (at 589 nm, least principal value).", "Measured on Al2TiO5 (Cmcm): refractive index 2.025 (at 589 nm, least principal value)."], "structure": {"cell": {"a": 3.624, "b": 9.445, "c": 9.525}, "sites": [["Al", "4a", 0, 0.1422, 0], ["Al", "4a", 0, 0.1901, 0.3234], ["Ti", "4a", 0, 0.1263, 0.6311], ["O", "4a", 0, 0.0438, 0.449], ["O", "4a", 0, 0.0595, 0.1808], ["O", "4a", 0, 0.2465, 0.8238], ["O", "4a", 0, 0.307, 0.4955], ["O", "4a", 0, 0.3181, 0.1502]], "relaxed_in": "r²SCAN", "starting_structure": "a calculated one from the Alexandria database"}, "ground_state": {"method": "r²SCAN", "program": "dft", "energy_above_hull_meV_per_atom": 34, "magnetic_order": "none"}, "notes_on_the_results": {"notes": ["The remaining notes are on the crystal's structure and ground state.", "Another structure of this formula, one from the Materials Project in space group Cmcm, lies 12 meV per atom below the crystal."]}, "run_times": {"this_property": ["HSE06 single point (16 atoms, 16 k-points): 11 s on 16 vCPUs (AMD EPYC).", "HSE06 DFPT permittivity and Born charges with their ground state (16 atoms, 16 k-points): 2.4 min on 16 vCPUs (AMD EPYC).", "Together these used 42 vCPU-minutes."]}}